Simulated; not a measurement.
{"formula": "Rb2PaNpTe4", "space_group": "P2/m", "property": "Bader charges", "method": {"name": "r²SCAN+rVV10, with Bader's analysis of the density", "program": "our DFT code", "known_error": "In our tests on over 100 crystals, our DFT code's and VASP's mean charges of an element differed by 0.01 e in the median, and by about 0.3 e at most, in perchlorates, where our DFT code's match a calculation with all the electrons."}, "notes": ["A Bader charge is not an oxidation state: in a salt it's usually smaller, and in an alloy it also counts how the atoms share the space.", "Our own script averages the atoms' charges, and gives any maximum of the density on a bond between two like atoms of a non-metal or metalloid to those atoms.", "Electrons between the atoms, as in an electride, count as an atom's unless the density has a maximum there.", "The values leave out spin–orbit coupling.", "The remaining notes are on the crystal's structure and ground state.", "Few compounds of Pa have been made, so a missing competing phase is likelier than usual.", "A partly filled 5f shell has several states in r²SCAN, and a calculation can end in one that is up to 0.1 eV per atom above the lowest, with another gap and another ranking of the magnetic orders. In our tests, r²SCAN's volumes for metals with moments on uranium, plutonium or americium ran from 6% too small to 15% too large.", "The ground state's moments on protactinium and neptunium are the spins alone, without the orbital moments that spin–orbit coupling brings. The real moments on protactinium and neptunium, and their order, may be quite different, and in many such metals they vanish.", "DFT can miss strong correlation in the 5f bands of protactinium and neptunium, so the real states at the Fermi level may be quite different.", "r²SCAN+rVV10 can give a metal moments that are too large, or that the real one lacks, and can choose the wrong order."], "caution": "The crystal's structure or ground state is in some doubt; see the notes after the results.", "structure": {"cell": {"a": 7.918, "b": 4.495, "c": 8.909, "beta": 106.61}, "sites": [["Rb", "1a", 0, 0, 0], ["Rb", "1e", 0.5, 0.5, 0], ["Pa", "1f", 0, 0.5, 0.5], ["Np", "1g", 0.5, 0, 0.5], ["Te", "2m", 0.235, 0, 0.7083], ["Te", "2n", 0.2605, 0.5, 0.2915]], "relaxed_in": "r²SCAN+rVV10", "starting_structure": "a calculated one from the Alexandria database"}, "values": {"mean_charges_e": {"Rb": 0.77, "Pa": 1.79, "Np": 1.62, "Te": -1.24}, "mean_basin_volumes_Å3": {"Rb": 29.6, "Pa": 24.8, "Np": 24.4, "Te": 48.8}}, "ground_state": {"method": "r²SCAN+rVV10", "program": "our DFT code", "energy_above_hull_meV_per_atom": 10, "magnetic_order": "ferromagnetic", "kind_of_order_is_decided_in_this_method": false}, "notes_on_the_results": {"notes": ["The remaining notes are on the crystal's structure and ground state.", "The magnetic order is undecided, since the lowest states are too close to rank with confidence.", "Spin–orbit coupling takes the ground state's density of states at the Fermi level from 0.27 to 0.10 per eV per atom."]}, "run_times": {"this_property": ["Our DFT code, r²SCAN+rVV10 single point with Bader charges (8 atoms, 288 k-points, spin-polarised): 1.9 min on 16 vCPUs (Intel Xeon)."]}}